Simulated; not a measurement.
{"formula": "LaTaO4", "space_group": "P2_1/c", "property": "point defect", "of": {"defect": "Dy on La's site"}, "method": {"name": "HSE06 supercell at one k-point, with the atoms held where r²SCAN left them after a search in PBEsol, and corrected for its size, with the 4f electrons of Dy held in the core, as many as Dy³⁺ has", "program": "VASP 6.6.1, with our DFT code for the band gap and the permittivities, and pydefect 0.10.1 for the correction", "known_error": "This sort of defect wasn't checked systematically, but donors' levels deeper than 0.1 eV were 0.3 eV from measured ones on average, and anion vacancies' 0.5 eV; any level at which the 4f shell of Dy gains or loses an electron is missing, and so is any charge that needs one."}, "notes": ["Charges from +4 to −2 were calculated, in a supercell of 48 atoms whose images lie 9.5 Å apart. There, at one mean-value k-point, away from Γ, VASP relaxed 22 defect structures with PBEsol, and then, with r²SCAN, the best at each charge that the defect held. A relaxation stops, often at its first step in the second functional, once it is predicted to gain under 4 meV more in the first or 8 meV in the second, and that gain is counted. One that runs out of steps may have up to 50 meV left. The size correction (after Kumagai and Oba) uses a static permittivity of 28 to 120 by axis.", "The 4f electrons of Dy are held in the core, so any band edge, level or trapping that they would bring is left out.", "An electron that might trap itself beside it wasn't sought. This Dy has no valence electron left to give once the defect's charge is 0, so at +2 the further holes are on the host's atoms. Only the nearest neighbours are listed, so longer bonds may be left out.", "In such a compound of Ta, HSE06's gap may be too wide as well as too narrow, and the levels' depths err with it.", "The remaining notes are on the crystal's structure and ground state.", "In a wide-gap oxide of Ti, V, Nb, Ta, Mo or W, the gap in r²SCAN is typically 0 to 15% below the measured edge of absorption, by our tests."], "caution": "Some of these results are doubtful; see the notes after them.", "values": {"host_band_gap_eV": 5.03, "stable_charges": null, "transition_levels": [{"charges": "+2/0", "above_valence_band_eV": null, "below_conduction_band_eV": null}]}, "structure": {"cell": {"a": 7.67, "b": 5.576, "c": 7.822, "beta": 101.4}, "sites": [["La", "4e", 0.1552, 0.2275, 0.4027], ["Ta", "4e", 0.3329, 0.7344, 0.197], ["O", "4e", 0.1183, 0.5171, 0.1686], ["O", "4e", 0.1649, -0.01, 0.1368], ["O", "4e", 0.332, 0.6662, 0.9479], ["O", "4e", 0.4474, 0.083, 0.7894]], "relaxed_in": "r²SCAN", "starting_structure": "a measured one from the Crystallography Open Database"}, "ground_state": {"method": "r²SCAN", "program": "our DFT code", "energy_above_hull_meV_per_atom": 0, "magnetic_order": "none"}, "notes_on_the_results": {"notes": ["VASP then ran HSE06 on three of the defect's structures and on the perfect cell, with the atoms held. Those are the states that were stable in r²SCAN or might become so, and the hybrid hasn't tested any other charge. The valence-band top is the perfect cell's highest level, moved by r²SCAN's step from its k-point to the true top, and the gap of 5.0 eV is HSE06's by our DFT code. These values leave out spin–orbit coupling, which narrows the ground state's gap by 0.05 eV.", "The study in r²SCAN has these doubts. A hole traps itself beside it by 0.84 eV, and in the perfect crystal by 0.70 eV, so the defect hardly binds it, and the energy and levels at a charge of +1 aren't counted. Whether a charge more positive than 0 is stable isn't known, since that turns on an energy that this method can't give. The hybrid ran only on its structures, so a level beside a charge of +1 isn't settled here either.", "As the Fermi level rises through the gap, the defect's charge seems to go from +2 to 0. (+2/0) isn't settled, and came out 0.86 eV above the valence-band top and 4.17 eV below the conduction-band bottom. It takes more than one electron at once (negative U), and there the charge +1 lies 0.17 eV higher. No negative state was found to be stable in the gap.", "Counting from the valence-band top, the study from r²SCAN's energies, in the same gap, has (+2/+1) at 0.70 eV; (+1/0) at 0.84 eV. That study's energy at a charge of +1 isn't plain r²SCAN's, whose self-interaction tends to spread a carrier. The trapped hole's energy is taken from its orbital, as calculated in the same structure without that carrier. Not all of that study's levels are settled.", "At a charge of 0, it has 8 O at 2.20 to 2.88 Å, where La had 8 O at 2.37 to 2.82 Å. At a charge of +2, it has 7 O at 2.21 to 2.50 Å, where La had 8 O at 2.37 to 2.82 Å (of which 1 O is now 3.05 Å away), and lies 0.4 Å off the site, and one O atom has moved 1.1 Å off its site, and two O have formed a bond of 1.50 Å.", "At a charge of +2, HSE06 leaves a force of 1.2 eV/Å, net of any in the perfect cell, on an atom, so that state might gain up to some tenths of an eV by relaxing. With self-interaction taken out, the study in r²SCAN traps a hole 0.84 eV from the valence-band top, at a charge of +1. Methods can differ by half an eV or more on such a carrier, even on one structure."]}, "run_times": {"this_property": ["Our DFT code, r²SCAN single point (24 atoms, 32 k-points): 9 s on 4 vCPUs (AMD EPYC 9R45).", "Our DFT code, HSE06 single point with band energies (24 atoms, 18 k-points, bands at 5 k-points): 2.4 min on 16 vCPUs (AMD EPYC).", "Our DFT code, r²SCAN single point with band energies (24 atoms, 54 k-points, bands at 4 k-points): 18 s on 4 vCPUs (Intel Xeon Platinum 8488C).", "Our DFT code, r²SCAN DFPT Γ-point phonons, permittivity and Born charges with their ground state (24 atoms, 32 k-points, further k-points of its own for the field's response): 7.3 min on 4 vCPUs (Intel Xeon Platinum 8488C).", "Our DFT code, r²SCAN DFPT Γ-point phonons with their ground state (24 atoms, 120 k-points): 90 s on 16 vCPUs (AMD EPYC).", "pydefect, finite-size charge corrections, 30 runs: 2 to 3 s each on 4 vCPUs (AMD EPYC), summing to 66 s.", "Its runs, timed or not, include those on the perfect crystal, and the semilocal search for the defect's structures."]}}